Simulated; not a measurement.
{"material": "amorphous SiO₂/largely crystalline HfO₂ with an oxide layer of 75% B and 25% Lu", "family": "dipole layers between amorphous silica and largely crystalline hafnia", "design": {"dopant": "Lu", "codopant": "B", "share": 75}, "added_cations_1e14_per_cm2": {"B": 5.44, "Lu": 1.81}, "method": "Learned potentials made this structure. NEP89 quenched the two films, and PET-MAD relaxed them, and then, with every mass set to 25 u, melted the middle of the stack at 5000 K, held it at 3200 K for 4.5 ps, cooled it to 1400 K in 9 ps and then to 100 K, and relaxed it. r²SCAN at 500 eV (PAW, Γ point, dipole correction) then relaxed it for up to 12 steps, towards 0.12 eV/Å. Atoms tagged 0 stayed where the potentials put them, and those tagged 2 moved as one body. The undoped stacks' and crystalline oxides' values were calculated beforehand in the DFT code, with the same PAW files. A threshold shift is the vacuum step of a blank, which is the same stack with a layer of HfO₂, less this stack's.", "check_against_measurements": "This method missed its check: for six elements, differences between mean shifts were 0.32 V off, where 0.25 was allowed and predicting no change gives 0.44. That supports a large change's direction, and not its size. The other quantities are unchecked. No measured shift was compared for B. No measured shift was compared for Lu.", "limits": "There is no silicon channel, gate metal or fixed charge, and the layer was put at the interface by hand. The potentials have no explicit long-range electrostatics. PET-MAD's energies favour large dipoles more than r²SCAN's do, so it probably exaggerates differences between layers. The slab's free faces can set its gap. The melt's height is fixed by an assumed volume for each oxide, which the added thickness mostly repeats.", "note": "This is one small glass. Its step scatters from glass to glass by 0.6 to 1.2 V, depending on the layer, so only the mean of many is a prediction. A state's shares are as the DFT code divides it among the atoms, and another division would give other shares.", "zero_of_the_shifts": "The blank only adds HfO₂ to HfO₂, which should shift nothing, yet its vacuum step lies 0.26 ± 0.05 V from that of the stack with no layer, for an unknown cause. So the zero of these shifts is unsure by about that much, and those from the blank were mostly more negative than the measured ones. This layer's mean shift is negative from the blank and positive from the stack with no layer, so the calculation doesn't show which way it moves a threshold.", "threshold_shift_of_all_cells_V": {"mean": -0.133, "standard_error": 0.079, "cells": 128, "mean_from_the_stack_with_no_layer": 0.132}, "r2SCAN": {"vacuum_step_hafnia_less_silica_eV": -1.434, "slab_gap_eV": 3.546, "highest_filled_state_shares": {"O": 0.86, "Si": 0.01, "Hf": 0.02, "B": 0.02, "Lu": 0.1}, "lowest_empty_state_shares": {"O": 0.4, "Si": 0.0, "Hf": 0.59, "B": 0.01, "Lu": 0.0}, "threshold_shift_V": 0.483, "largest_force_left_eV_per_angstrom": 0.074, "dopants": {"B": {"effective_coordination_number": 2.94, "oxygen_bond_angstrom": 1.378, "share_of_its_oxygens_on_Si": 0.24, "share_of_its_oxygens_on_Hf": 0.59}, "Lu": {"effective_coordination_number": 4.73, "oxygen_bond_angstrom": 2.149, "share_of_its_oxygens_on_Si": 0.1, "share_of_its_oxygens_on_Hf": 0.7}}, "Si_O_Si_bridges": 44, "oxygens_on_one_Si": 8, "O_O_bonds": 0}, "structure_from_the_learned_potentials": {"cell_angstrom": [10.5, 10.5, 29.0], "elements": "O O O O Si O O Si O O O Si O O Si O O Si O O O O O O O O O O Si O Si O Si O O Si O Si O O O O Si O Si O O Si O O Si Si Si O O Si O O O O O Si Si O Si Si O Si Si Si O O O O O O O O O O Hf Hf Hf Hf Hf O Hf O O Hf Hf O O O O O O O O Hf O O O Hf Hf O Hf O O Hf Hf O Hf O O Hf O O O O O O Hf O O Hf Hf Hf O O Hf Hf Hf O Hf O O O O O O O O O O B O O B B B B O B O O Lu O O Lu O O O O", "tags": "01000010101100001000110010110110011101110110101010101000111111100011011021212121222121112212122222112212122111122221211112211211211122221111122111111111111111111111", "positions_angstrom": [[1.927, 1.31, 7.808], [6.746, 1.008, 11.474], [3.949, 4.829, 6.037], [0.362, 1.265, 5.687], [1.901, 1.433, 6.175], [4.692, 8.739, 5.553], [6.628, 6.534, 12.37], [2.369, 4.428, 6.167], [1.283, 1.514, 12.533], [0.579, 6.617, 7.611], [10.464, 6.432, 12.207], [5.622, 6.167, 13.596], [9.398, 4.539, 7.388], [5.057, 4.369, 8.238], [8.849, 8.543, 6.233], [2.846, 0.21, 5.661], [0.76, 9.408, 12.133], [0.757, 1.27, 8.924], [10.086, 7.746, 5.511], [2.122, 8.178, 6.032], [9.377, 0.721, 11.74], [8.5, 5.012, 11.337], [7.41, 8.107, 5.6], [7.438, 3.297, 8.613], [10.36, 3.519, 16.439], [5.612, 6.641, 6.846], [3.466, 6.152, 11.356], [2.118, 8.062, 10.234], [5.364, 5.053, 6.807], [0.185, 3.861, 12.028], [3.288, 5.043, 12.535], [6.166, 9.104, 7.671], [8.04, 3.655, 7.136], [2.726, 3.666, 11.873], [0.102, 5.177, 9.73], [8.618, 8.283, 9.423], [9.86, 1.13, 8.12], [0.143, 0.33, 12.687], [4.073, 1.196, 11.837], [1.026, 2.439, 10.022], [2.357, 2.89, 5.613], [7.977, 9.619, 10.115], [7.231, 5.936, 10.997], [6.804, 4.389, 6.326], [1.358, 2.834, 11.57], [1.598, 4.3, 7.622], [4.74, 4.84, 13.263], [5.981, 8.136, 6.363], [5.267, 2.508, 9.954], [1.528, 5.65, 5.412], [5.254, 1.148, 10.809], [9.491, 1.085, 6.533], [6.032, 3.732, 9.333], [8.904, 10.156, 6.081], [3.611, 9.394, 7.859], [0.962, 7.053, 6.093], [6.397, 6.255, 15.031], [10.072, 8.142, 10.097], [7.679, 7.044, 9.902], [0.938, 10.377, 9.725], [6.161, 4.906, 10.421], [7.947, 10.457, 11.527], [3.569, 7.68, 10.816], [8.875, 8.168, 7.807], [4.966, 9.235, 8.75], [0.256, 5.11, 8.126], [3.876, 8.758, 11.985], [10.081, 5.152, 11.26], [3.306, 9.262, 6.259], [0.858, 8.999, 10.538], [5.152, 10.476, 9.7], [8.444, 2.309, 6.313], [2.617, 6.535, 23.526], [7.508, 8.316, 14.825], [2.613, 1.286, 23.529], [7.396, 0.265, 17.711], [6.115, 8.975, 23.584], [9.52, 0.233, 19.887], [4.362, 1.325, 21.574], [5.594, 8.171, 16.283], [9.616, 5.164, 22.054], [4.365, 2.579, 23.158], [0.866, 7.827, 23.156], [0.748, 0.723, 19.015], [7.864, 7.828, 23.156], [4.364, 1.829, 17.553], [1.033, 6.675, 19.481], [0.202, 7.887, 15.513], [7.864, 1.328, 21.574], [0.865, 2.577, 23.157], [8.32, 1.505, 16.184], [2.616, 8.976, 23.588], [7.783, 9.486, 12.827], [0.867, 4.049, 21.768], [0.861, 1.327, 21.572], [2.616, 3.727, 23.586], [9.614, 6.532, 23.526], [7.862, 6.578, 21.572], [2.676, 7.862, 18.859], [0.544, 6.407, 14.035], [6.113, 6.534, 23.526], [9.615, 3.723, 23.58], [4.642, 2.077, 15.184], [2.618, 10.414, 22.059], [9.477, 6.892, 16.933], [6.115, 1.286, 23.529], [6.115, 5.164, 22.055], [9.715, 5.374, 15.119], [0.908, 2.631, 18.932], [7.875, 6.726, 19.442], [4.431, 1.066, 19.355], [7.865, 9.301, 21.768], [6.115, 10.414, 22.059], [9.616, 8.972, 23.58], [6.116, 3.726, 23.583], [7.716, 1.24, 19.476], [4.363, 6.576, 21.569], [9.729, 5.294, 19.962], [0.548, 5.773, 17.71], [6.454, 2.573, 16.648], [6.424, 5.274, 19.893], [4.365, 4.049, 21.769], [4.365, 7.826, 23.156], [8.499, 2.72, 18.347], [10.142, 0.672, 17.035], [7.866, 2.579, 23.157], [6.223, 9.098, 17.894], [10.136, 3.974, 18.36], [4.365, 9.299, 21.77], [2.53, 5.405, 19.937], [0.742, 9.92, 15.799], [6.477, 4.02, 18.167], [9.617, 10.414, 22.057], [0.869, 9.3, 21.77], [2.616, 5.164, 22.056], [7.865, 4.051, 21.767], [6.078, 10.466, 19.881], [4.903, 4.988, 17.775], [6.055, 2.511, 19.491], [2.227, 5.55, 13.695], [2.579, 0.382, 19.914], [9.616, 1.282, 23.529], [0.864, 6.575, 21.572], [2.358, 10.28, 14.967], [7.865, 7.888, 17.562], [4.546, 8.639, 13.188], [4.704, 7.884, 9.663], [5.086, 9.682, 13.802], [7.555, 9.557, 14.18], [9.545, 3.971, 15.457], [5.098, 2.151, 16.41], [6.465, 7.608, 15.409], [7.62, 0.211, 14.924], [2.869, 9.116, 18.286], [8.618, 3.145, 14.971], [6.119, 7.767, 19.38], [3.806, 0.804, 13.839], [9.83, 7.654, 18.878], [1.731, 9.743, 17.762], [4.4, 6.321, 19.305], [10.237, 0.163, 14.231], [4.552, 7.369, 13.727], [8.239, 5.362, 17.809], [4.154, 9.648, 18.23]]}, "structure_after_r2SCAN": {"cell_angstrom": [10.5, 10.5, 29.0], "elements": "O O O O Si O O Si O O O Si O O Si O O Si O O O O O O O O O O Si O Si O Si O O Si O Si O O O O Si O Si O O Si O O Si Si Si O O Si O O O O O Si Si O Si Si O Si Si Si O O O O O O O O O O Hf Hf Hf Hf Hf O Hf O O Hf Hf O O O O O O O O Hf O O O Hf Hf O Hf O O Hf Hf O Hf O O Hf O O O O O O Hf O O Hf Hf Hf O O Hf Hf Hf O Hf O O O O O O O O O O B O O B B B B O B O O Lu O O Lu O O O O", "tags": "01000010101100001000110010110110011101110110101010101000111111100011011021212121222121112212122222112212122111122221211112211211211122221111122111111111111111111111", "positions_angstrom": [[1.927, 1.31, 7.808], [6.753, 0.806, 11.588], [3.949, 4.829, 6.037], [0.362, 1.265, 5.687], [1.901, 1.433, 6.175], [4.692, 8.739, 5.553], [6.701, 6.486, 12.294], [2.369, 4.428, 6.167], [1.235, 1.545, 12.563], [0.579, 6.617, 7.611], [10.529, 6.462, 12.116], [5.818, 5.828, 13.488], [9.398, 4.539, 7.388], [5.057, 4.369, 8.238], [8.849, 8.543, 6.233], [2.846, 0.21, 5.661], [0.831, 9.418, 12.165], [0.757, 1.27, 8.924], [10.086, 7.746, 5.511], [2.122, 8.178, 6.032], [9.351, 0.637, 11.994], [8.569, 4.92, 11.309], [7.41, 8.107, 5.6], [7.438, 3.297, 8.613], [10.931, 2.947, 16.187], [5.612, 6.641, 6.846], [3.609, 6.031, 11.202], [2.269, 8.126, 10.372], [5.364, 5.053, 6.807], [0.356, 3.966, 12.093], [3.501, 4.833, 12.294], [6.166, 9.104, 7.671], [8.04, 3.655, 7.136], [2.837, 3.516, 11.622], [0.16, 5.152, 9.72], [8.751, 8.299, 9.42], [9.86, 1.13, 8.12], [0.214, 0.29, 12.803], [4.142, 1.044, 11.846], [0.909, 2.446, 10.032], [2.357, 2.89, 5.613], [8.129, 9.648, 10.089], [7.35, 5.918, 10.946], [6.804, 4.389, 6.326], [1.383, 2.799, 11.55], [1.598, 4.3, 7.622], [4.96, 4.548, 12.966], [5.981, 8.136, 6.363], [5.397, 2.543, 10.112], [1.528, 5.65, 5.412], [5.332, 1.099, 10.818], [9.491, 1.085, 6.533], [6.051, 3.746, 9.331], [8.904, 10.156, 6.081], [3.611, 9.394, 7.859], [0.962, 7.053, 6.093], [6.733, 5.68, 14.81], [10.232, 8.162, 10.032], [7.864, 7.042, 9.922], [1.014, 10.406, 9.752], [6.238, 4.99, 10.31], [8.007, 10.3, 11.589], [3.708, 7.615, 10.866], [8.875, 8.168, 7.807], [4.966, 9.235, 8.75], [0.256, 5.11, 8.126], [4.107, 8.494, 12.168], [10.138, 5.154, 11.23], [3.306, 9.262, 6.259], [0.967, 9.032, 10.575], [5.2, 10.532, 9.62], [8.444, 2.309, 6.313], [3.491, 5.862, 23.333], [7.713, 7.844, 14.678], [3.487, 0.613, 23.336], [8.235, -0.31, 17.498], [6.988, 8.302, 23.392], [10.378, -0.405, 19.721], [5.236, 0.652, 21.382], [6.171, 7.341, 16.435], [10.489, 4.491, 21.861], [5.239, 1.906, 22.966], [1.74, 7.154, 22.963], [1.6, 0.123, 18.869], [8.738, 7.155, 22.963], [5.159, 1.268, 17.416], [1.887, 6.014, 19.294], [0.736, 7.436, 15.33], [8.738, 0.655, 21.381], [1.739, 1.904, 22.964], [9.022, 0.893, 15.856], [3.489, 8.303, 23.395], [7.876, 9.116, 12.688], [1.74, 3.376, 21.575], [1.735, 0.654, 21.38], [3.489, 3.054, 23.393], [10.487, 5.859, 23.334], [8.736, 5.905, 21.379], [3.48, 7.279, 18.648], [0.79, 6.026, 13.829], [6.987, 5.861, 23.333], [10.489, 3.05, 23.387], [5.296, 1.838, 15.1], [3.491, 9.741, 21.866], [10.258, 6.294, 16.832], [6.988, 0.612, 23.336], [6.988, 4.491, 21.862], [10.182, 4.889, 15.04], [1.78, 2.022, 18.701], [8.697, 6.135, 19.309], [5.278, 0.449, 19.181], [8.738, 8.628, 21.576], [6.989, 9.741, 21.866], [10.489, 8.299, 23.387], [6.989, 3.053, 23.39], [8.591, 0.612, 19.269], [5.236, 5.902, 21.376], [10.637, 4.595, 19.773], [1.37, 5.174, 17.506], [7.236, 2.006, 16.494], [7.256, 4.661, 19.738], [5.238, 3.376, 21.576], [5.238, 7.153, 22.963], [9.306, 2.193, 18.286], [10.908, 0.128, 17.002], [8.739, 1.906, 22.964], [7.059, 8.516, 17.764], [10.981, 3.339, 18.138], [5.239, 8.626, 21.577], [3.405, 4.785, 19.73], [1.356, 9.459, 15.702], [7.336, 3.395, 18.052], [10.49, 9.741, 21.864], [1.742, 8.627, 21.577], [3.489, 4.491, 21.863], [8.738, 3.377, 21.574], [6.941, 9.821, 19.669], [5.75, 4.335, 17.624], [6.901, 1.86, 19.347], [2.512, 5.313, 13.506], [3.429, -0.276, 19.735], [10.489, 0.609, 23.336], [1.738, 5.902, 21.379], [2.764, 10.089, 14.7], [8.711, 7.387, 17.38], [4.834, 8.264, 13.321], [4.79, 7.913, 9.694], [5.528, 9.254, 13.895], [7.643, 9.101, 14.058], [10.072, 3.45, 15.263], [5.849, 1.711, 16.287], [6.858, 6.976, 15.333], [7.864, -0.26, 14.807], [3.686, 8.528, 18.07], [9.172, 2.638, 14.719], [6.985, 7.184, 19.254], [4.397, 0.525, 13.822], [10.622, 6.994, 18.811], [2.55, 9.157, 17.509], [5.25, 5.735, 19.061], [10.502, 0.007, 14.409], [4.757, 7.0, 13.863], [9.025, 4.807, 17.675], [4.968, 9.07, 18.052]]}, "run_times": ["melt and quench of 2 cells with the learned potential PET-MAD, 64 runs (164 atoms): 1,990 to 3,538 s each on 4 vCPUs (AMD EPYC, Intel Xeon).", "r²SCAN relaxation, 128 runs (164 atoms): 103 to 1,039 s each on 16 vCPUs (AMD EPYC, Intel Xeon).", "HSE06 single point, 4 runs (164 atoms): 439 to 869 s each on 16 vCPUs (AMD EPYC, Intel Xeon)."]}